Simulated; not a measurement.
{"formula": "Na4LiBiO5", "space_group": "C2/m", "property": "orbital make-up of the electronic states", "method": {"name": "r²SCAN, with Löwdin's projections of the states", "program": "our DFT code", "known_error": "In our tests on 61 crystals, our DFT code and VASP agreed within 0.05 eV on a centre and 1 point on a share nine times in ten, but another choice of orbitals often changes a share by 10 to 60% of itself, and typically moves a centre by 0.1 eV, or by 0.3 for an early metal's d and 0.7 for a metal's p."}, "notes": ["Our DFT code projects the states on free atoms' orbitals, made orthogonal by Löwdin's method, and our own script averages over energy, so counts and shares are approximate.", "A shell's centre is the mean energy of the middle 80% of its filled states, over all its element's atoms, and its marks are the means around their 10% and 90% points. Its count includes its share of the bonds, so a formally empty shell has one too.", "What a shell has below the lowest energy that is counted, as in the 2s bands of N, O and F, is left out, so its count can be short.", "Energies are from the valence-band top, and states are counted down to −12 eV, or −17 for Bi 6s. A shell may have gaps between its marks, so its centre is a mean and needn't be a level. Weight in a distant band can pull a mark far out, and the centre too.", "The shares of the highest filled and the lowest empty state are means over any states that are degenerate with them. Those within 0.3 eV can differ, since a flatter band nearby can outweigh that state.", "The rest of the states lies in shells that aren't named, such as most elements' outer s, or in no orbital, as between the atoms. At the lowest empty state it is so large that the named shells are a poor description. Most metals' empty p shells aren't projected on, so their neighbours' counts and shares take in part of that weight.", "These states are calculated without spin–orbit coupling, which would split Bi 6p.", "The remaining notes are on the crystal's structure and ground state.", "The gap in r²SCAN is typically 20 to 30% too narrow, by our tests."], "values": {"filled_shells": {"Bi 6s": {"electrons_per_atom": 1.0, "centre_eV": -8.12, "lower_mark_eV": -8.7, "upper_mark_eV": -7.4}, "Bi 6p": {"electrons_per_atom": 1.2, "centre_eV": -3.25, "lower_mark_eV": -4.0, "upper_mark_eV": -2.4}, "O 2p": {"electrons_per_atom": 5.2, "centre_eV": -1.24, "lower_mark_eV": -3.3, "upper_mark_eV": -0.3}}, "shares_within_0.3_eV_of_the_valence_band_top_percent": {"O 2p": 98, "the rest": 2}, "shares_within_0.3_eV_of_the_conduction_band_bottom_percent": {"O 2p": 49, "Bi 6s": 16, "the rest": 35}, "shares_of_the_highest_filled_state_percent": {"O 2p": 98, "the rest": 2}, "shares_of_the_lowest_empty_state_percent": {"O 2p": 44, "Bi 6s": 15, "the rest": 41}}, "structure": {"cell": {"a": 10.717, "b": 4.535, "c": 6.168, "beta": 108.4}, "sites": [["Na", "4i", 0.3063, 0, 0.1664], ["Na", "4i", 0.3224, 0, 0.6537], ["Li", "2a", 0, 0, 0], ["Bi", "2c", 0, 0, 0.5], ["O", "2d", 0, 0.5, 0.5], ["O", "4i", 0.1333, 0, 0.3148], ["O", "4i", 0.1464, 0, 0.8166]], "relaxed_in": "r²SCAN", "starting_structure": "a calculated one, made by putting other elements into a structure from the Materials Project or the Crystallography Open Database and relaxing it with the learned potential PET-OMat"}, "ground_state": {"method": "r²SCAN", "program": "our DFT code", "energy_above_hull_meV_per_atom": 20, "magnetic_order": "none"}, "run_times": {"this_property": ["Our DFT code, r²SCAN single point with density of states (11 atoms, 180 k-points, 1,960-point k-mesh for the density of states): 41 s on 16 vCPUs (Intel Xeon)."]}}